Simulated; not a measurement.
{"material": "Gd₃Si₅ on ZnSe(001)", "family": "semiconductors under one contact", "design": {"semiconductor": "ZnSe", "face": "(001)", "contact": "Gd3Si5"}, "name": "Gd₃Si₅ on ZnSe(001)", "semiconductor": "ZnSe", "semiconductor_face": "(001)", "contact": "Gd3Si5", "contact_structure": "AlB₂ type with ordered vacancies", "contact_space_group": "P-62m", "spin": "none, so any magnetic order is left out", "terminating_element": null, "segregated_element": null, "method": "Periodic cells of alternating semiconductor and contact, each with two interfaces and its own orientation of the contact, which takes the strain. The learned potential PET-MAD chose each cell's endings and arrangement. Our DFT code then relaxed all but the semiconductor's middle in r²SCAN (PAW, 480 eV). A barrier joins r²SCAN's Fermi level to the bulk's HSE06 band edges through the electrostatic potential in that middle, with spin–orbit coupling in the valence edge. It and the interface energy are means of the cell's two interfaces. The interface energy is against the bulk semiconductor and the strained contact, whose strain energy is the learned potential's, at the chemical potentials given, which are in the middle of any range that is left free, and against the pure element for any added atoms. That with no reservoir has each cell at the potentials that favour it least, of those that the two crystals allow. A relaxation has settled once its forces are under 0.12 eV/Å and the next step promises under 0.03 eV, or once they are under 0.35 eV/Å and two steps have gained under 0.03 eV.", "check_against_measurements": {"summary": "The calculated electron barriers were compared with 84 published values, for cleanly laid metals and a few silicides on 16 semiconductors, and their difference between two semiconductors under one contact was 0.42 eV off (root mean square), or 0.38 eV without two partly finished cases. Diamond, SiC, GaN and ZnO were then set aside, as their barriers had been 0.6 to 1.2 eV off in separate checks of changing the contact, and on the other eleven it was 0.30 eV off, against 0.58 eV for predicting none, with barriers that were 0.16 eV too low on average, and nearly 0.4 eV on ZnS, ZnTe and CdTe. The difference between two contacts on one III–V crystal was worse than predicting none, and so was that between two nitrides or other such compounds on Si or Ge. On Ge, counting a later comparison, six of the seven contacts that were calculated under 0.35 eV measure 0.49 to 0.60. The ordered alloys, InAs, GaSb, AlSb, AlP, BP, BAs, BeTe, CdSe, the polar faces of CdS, compound contacts on any of these but Si and Ge, hole barriers, interface energies and the effect of changing the face are unchecked.", "properties": {"electron barrier": {"bar": "missed, with an error in a change of 0.42 eV, against a bar of 0.40 and 1.50 for predicting no change, once two partly finished cases are counted", "least_change_taken_as_resolved": "0.45 eV"}}, "failed": {"a barrier's change between two contacts on one III–V crystal": "an error in a change of 0.22 eV, against a bar of 0.40 and 0.17 for predicting no change", "a barrier's change between two nitrides or other such compounds on Si or Ge": "an error in a change of 0.36 eV, against a bar of 0.40 and 0.26 for predicting no change"}}, "known_limit": "Where our DFT code holds a lanthanide's 4f shell in the core, it uses pslibrary's PAW files with an added f projector. That projector was set by agreement with VASP, so a repeat in VASP isn't wholly independent.", "notes": ["the 4f electrons of Gd are held in the core, as for a trivalent atom", "every interface is clean and at 0 K; the search lets the outer 3 to 4 Å of each crystal mix, which for a reactive metal can take up most or all of the contact, as that may be only 11 Å thick", "the search is short and can miss the lowest arrangement, and the barriers have no image lowering or band bending", "the k-mesh is shifted to leave out the zone's centre, so states at a band's very edge aren't sampled; a negative barrier means that the Fermi level lies in the band, and its size is rough", "VASP supplied the band edges' small steps from the k-mesh to the true extrema, and the spin–orbit shift", "the learned potential was given Y in place of Gd"], "caution": "Some of these results are doubtful; see the notes after them.", "electron_barrier_eV": 0.81, "hole_barrier_eV": 1.49, "hse06_band_gap_eV": 2.29, "interface_energy_J_per_m2": -0.84, "interface_energy_with_no_reservoir_J_per_m2": 0.21, "values_are": "means over the cells", "cells_without_a_result": 0, "barrier_standard_error_eV": 0.15, "barrier_standard_error_is": "from the difference between a cell's two interfaces", "chemical_potentials_against_the_elements_eV": {"Zn": -0.85, "Se": -0.85, "Gd": -0.98, "Si": -0.59}, "cells": [{"contact_face": "(11-20)", "contact_strains_percent": [3.6, -4.2], "area_angstrom2": 96.3, "formula": "Gd31Se56Si40Zn48", "electron_barrier_eV": 0.94, "hole_barrier_eV": 1.35, "interface_energy_J_per_m2": -1.02, "rough_electron_barriers_at_the_semiconductors_upper_and_lower_faces_from_the_field_in_its_middle_eV": [1.04, 0.84], "k_mesh": [4, 2, 1], "largest_force_eV_per_angstrom": 0.068, "relaxation_settled": true, "thickest_mixed_layer_angstrom": 4.2, "contact_atoms": 71, "contact_atoms_over_3.6_angstrom_from_the_semiconductors": 48, "structure_from_the_learned_potential": {"lattice_angstrom": [[0.0, 8.015, 0.0], [-12.022, 0.0, 0.0], [6.055, -2.0, 40.596]], "species": ["Si", "Si", "Si", "Si", "Si", "Si", "Si", "Si", "Si", "Si", "Zn", "Gd", "Gd", "Gd", "Gd", "Gd", "Gd", "Se", "Se", "Se", "Se", "Se", "Se", "Se", "Gd", "Zn", "Zn", "Zn", "Zn", "Zn", "Se", "Se", "Se", "Se", "Se", "Se", "Zn", "Zn", "Zn", "Zn", "Zn", "Zn", "Se", "Se", "Se", "Se", "Se", "Se", "Zn", "Zn", "Zn", "Zn", "Zn", "Zn", "Se", "Se", "Se", "Se", "Se", "Se", "Zn", "Zn", "Zn", "Zn", "Zn", "Zn", "Se", "Se", "Se", "Se", "Se", "Se", "Zn", "Zn", "Zn", "Zn", "Zn", "Zn", "Se", "Se", "Se", "Se", "Se", "Se", "Zn", "Zn", "Zn", "Zn", "Zn", "Zn", "Se", "Se", "Se", "Se", "Se", "Se", "Zn", "Zn", "Zn", "Zn", "Zn", "Zn", "Se", "Se", "Se", "Se", "Se", "Se", "Zn", "Zn", "Zn", "Zn", "Zn", "Zn", "Se", "Se", "Se", "Se", "Se", "Se", "Gd", "Gd", "Gd", "Gd", "Gd", "Gd", "Se", "Si", "Si", "Si", "Si", "Si", "Si", "Si", "Si", "Si", "Si", "Gd", "Gd", "Gd", "Gd", "Gd", "Gd", "Si", "Si", "Si", "Si", "Si", "Si", "Si", "Si", "Si", "Si", "Gd", "Gd", "Gd", "Gd", "Gd", "Gd", "Si", "Si", "Si", "Si", "Si", "Si", "Si", "Si", "Si", "Si", "Gd", "Gd", "Gd", "Gd", "Gd", "Gd"], "cartesian_positions_angstrom": [[-12.025, 6.007, -17.875], [-12.015, 2.0, -15.997], [-7.93, 6.005, -15.812], [-4.074, 6.004, -15.836], [-8.006, 1.997, -15.774], [-4.027, 1.997, -15.81], [-10.055, 6.009, -14.779], [-1.957, 6.009, -14.806], [-1.967, 2.002, -14.585], [-10.062, 2.002, -14.556], [-6.003, 2.008, -14.43], [-12.022, 4.049, -13.617], [-12.023, 7.97, -13.616], [-8.092, 7.952, -13.504], [-8.086, 4.068, -13.502], [-3.914, 7.952, -13.522], [-3.918, 4.063, -13.522], [-6.002, 6.015, -13.239], [-12.027, 2.005, -11.55], [-12.011, 6.011, -11.499], [-8.018, 2.003, -11.451], [-4.0, 2.002, -11.457], [-3.484, 6.01, -11.394], [-8.513, 6.012, -11.376], [-5.995, 6.016, -10.339], [-10.055, 2.004, -10.061], [-1.972, 2.004, -10.058], [-6.005, 2.007, -10.034], [-1.742, 6.012, -9.799], [-10.265, 6.012, -9.79], [-1.952, 0.054, -8.52], [-10.068, 0.057, -8.518], [-1.953, 3.955, -8.521], [-10.068, 3.952, -8.52], [-6.009, 3.935, -8.498], [-6.008, 0.078, -8.497], [-3.959, 4.0, -7.097], [-8.06, 3.999, -7.098], [-3.958, 0.011, -7.096], [-8.06, 0.01, -7.097], [0.001, 0.034, -7.048], [0.001, 3.976, -7.05], [-8.017, 6.012, -5.696], [-8.02, 2.005, -5.673], [-4.005, 6.012, -5.696], [-4.001, 2.005, -5.673], [-12.022, 6.011, -5.679], [-12.022, 2.005, -5.629], [-6.011, 2.004, -4.25], [-6.011, 6.011, -4.25], [-2.004, 2.004, -4.25], [-2.004, 6.011, -4.25], [-10.018, 2.004, -4.25], [-10.018, 6.011, -4.25], [-6.011, 4.007, -2.834], [-6.011, 8.014, -2.834], [-2.004, 4.007, -2.834], [-2.004, 8.014, -2.834], [-10.018, 4.007, -2.834], [-10.018, 8.014, -2.834], [-4.007, 8.014, -1.417], [-4.007, 4.007, -1.417], [0.0, 8.014, -1.417], [0.0, 4.007, -1.417], [-8.014, 8.014, -1.417], [-8.014, 4.007, -1.417], [-4.007, 2.004, 0.0], [-4.007, 6.011, 0.0], [0.0, 2.004, 0.0], [-12.022, 6.011, 0.0], [-8.014, 2.004, 0.0], [-8.014, 6.011, 0.0], [-2.004, 6.011, 1.417], [-2.004, 2.004, 1.417], [-10.018, 6.011, 1.417], [-10.018, 2.004, 1.417], [-6.011, 6.011, 1.417], [-6.011, 2.004, 1.417], [-2.004, 8.014, 2.834], [-2.004, 4.007, 2.834], [-10.018, 8.014, 2.834], [-10.018, 4.007, 2.834], [-6.011, 8.014, 2.834], [-6.011, 4.007, 2.834], [0.0, 4.007, 4.25], [0.0, 8.014, 4.25], [-8.014, 4.007, 4.25], [-8.014, 8.014, 4.25], [-4.007, 4.007, 4.25], [-4.007, 8.014, 4.25], [0.007, 6.013, 5.671], [0.006, 2.001, 5.671], [-8.016, 6.012, 5.672], [-8.016, 2.001, 5.672], [-4.019, 6.013, 5.67], [-4.019, 2.001, 5.67], [-2.007, 2.005, 7.062], [-2.007, 6.008, 7.062], [-6.02, 6.024, 7.093], [-6.019, 1.988, 7.093], [-10.012, 1.993, 7.09], [-10.012, 6.021, 7.09], [-2.012, 4.006, 8.482], [-2.014, -0.002, 8.473], [-6.004, 4.006, 8.492], [-10.025, 4.006, 8.497], [-9.988, -0.001, 8.54], [-6.042, -0.001, 8.549], [-4.007, 4.003, 9.906], [-3.998, -0.004, 9.903], [-12.036, 4.005, 9.89], [-0.015, -0.003, 9.871], [-8.008, 4.006, 9.874], [-8.02, 0.0, 10.027], [-3.974, 6.008, 11.325], [-3.975, 1.998, 11.325], [-0.048, 6.018, 11.304], [-0.051, 1.992, 11.304], [-8.023, 2.09, 11.401], [-8.021, 5.922, 11.4], [-5.928, 6.118, 13.376], [-5.929, 1.899, 13.375], [-1.995, 5.99, 13.419], [-1.997, 2.026, 13.42], [-10.146, 1.957, 13.35], [-10.142, 6.058, 13.35], [-8.226, 0.001, 14.106], [-3.893, -0.004, 14.409], [0.103, -0.002, 14.563], [-0.018, 4.005, 14.426], [-4.056, 4.002, 14.446], [-6.319, 4.008, 15.324], [-5.832, -0.001, 15.69], [-9.829, 4.008, 15.437], [-2.047, 4.009, 15.708], [-1.93, 0.002, 15.691], [-10.206, 0.0, 16.374], [-0.007, 2.101, 16.759], [-0.008, 5.913, 16.758], [-7.995, 1.937, 16.679], [-7.994, 6.078, 16.68], [-3.946, 1.997, 16.808], [-3.947, 6.014, 16.808], [-5.987, 4.004, 17.746], [-5.977, -0.004, 17.991], [-10.083, 4.009, 17.888], [-11.451, 0.001, 18.691], [-1.798, 4.006, 18.082], [-1.808, -0.004, 18.031], [-3.973, 4.009, 19.008], [-3.913, 0.002, 19.118], [-7.989, 4.011, 18.948], [-8.197, 0.003, 18.929], [-5.977, 2.018, 20.145], [-5.974, 5.995, 20.147], [-1.971, 1.982, 20.219], [-1.973, 6.034, 20.22], [-9.944, 2.011, 20.17], [-9.941, 6.006, 20.17], [0.047, 4.008, 21.096], [0.034, -0.001, 21.225], [-4.015, 4.004, 21.338], [-4.193, -0.0, 21.463], [-7.909, 4.002, 21.294], [-7.805, -0.005, 21.332], [-9.984, 4.011, 22.412], [-9.938, 0.004, 22.414], [-1.938, 4.009, 22.437], [-1.993, 0.002, 22.464], [0.046, 2.011, 23.565], [0.047, 6.005, 23.566], [-7.982, 1.998, 23.58], [-7.981, 6.015, 23.58], [-3.938, 2.014, 23.62], [-3.937, 6.003, 23.619]]}, "structure_relaxed_in_r2scan": {"lattice_angstrom": [[0.0, 8.015, 0.0], [-12.022, 0.0, 0.0], [6.09, -2.0, 40.739]], "species": ["Si", "Si", "Si", "Si", "Si", "Si", "Si", "Si", "Si", "Si", "Zn", "Gd", "Gd", "Gd", "Gd", "Gd", "Gd", "Se", "Se", "Se", "Se", "Se", "Se", "Se", "Gd", "Zn", "Zn", "Zn", "Zn", "Zn", "Se", "Se", "Se", "Se", "Se", "Se", "Zn", "Zn", "Zn", "Zn", "Zn", "Zn", "Se", "Se", "Se", "Se", "Se", "Se", "Zn", "Zn", "Zn", "Zn", "Zn", "Zn", "Se", "Se", "Se", "Se", "Se", "Se", "Zn", "Zn", "Zn", "Zn", "Zn", "Zn", "Se", "Se", "Se", "Se", "Se", "Se", "Zn", "Zn", "Zn", "Zn", "Zn", "Zn", "Se", "Se", "Se", "Se", "Se", "Se", "Zn", "Zn", "Zn", "Zn", "Zn", "Zn", "Se", "Se", "Se", "Se", "Se", "Se", "Zn", "Zn", "Zn", "Zn", "Zn", "Zn", "Se", "Se", "Se", "Se", "Se", "Se", "Zn", "Zn", "Zn", "Zn", "Zn", "Zn", "Se", "Se", "Se", "Se", "Se", "Se", "Gd", "Gd", "Gd", "Gd", "Gd", "Gd", "Se", "Si", "Si", "Si", "Si", "Si", "Si", "Si", "Si", "Si", "Si", "Gd", "Gd", "Gd", "Gd", "Gd", "Gd", "Si", "Si", "Si", "Si", "Si", "Si", "Si", "Si", "Si", "Si", "Gd", "Gd", "Gd", "Gd", "Gd", "Gd", "Si", "Si", "Si", "Si", "Si", "Si", "Si", "Si", "Si", "Si", "Gd", "Gd", "Gd", "Gd", "Gd", "Gd"], "cartesian_positions_angstrom": [[-12.029, 6.009, -18.03], [-12.017, 2.002, -16.099], [-8.006, 6.009, -15.883], [-4.003, 6.009, -15.91], [-7.999, 2.002, -15.855], [-4.023, 2.002, -15.889], [-10.109, 6.01, -14.821], [-1.906, 6.01, -14.846], [-1.959, 2.002, -14.71], [-10.065, 2.002, -14.683], [-6.002, 2.003, -14.53], [-12.023, 4.034, -13.632], [-12.023, 7.985, -13.632], [-8.114, 7.947, -13.524], [-8.114, 4.072, -13.524], [-3.897, 7.946, -13.547], [-3.897, 4.073, -13.547], [-6.005, 6.01, -13.313], [-12.024, 2.003, -11.503], [-12.01, 6.01, -11.474], [-8.018, 2.002, -11.435], [-4.002, 2.002, -11.446], [-3.495, 6.009, -11.406], [-8.497, 6.009, -11.382], [-5.992, 6.012, -10.326], [-10.052, 2.003, -10.044], [-1.975, 2.003, -10.045], [-6.005, 2.004, -10.026], [-1.742, 6.01, -9.801], [-10.264, 6.01, -9.794], [-1.958, 0.05, -8.505], [-10.062, 0.052, -8.502], [-1.958, 3.957, -8.505], [-10.062, 3.955, -8.502], [-6.008, 3.928, -8.478], [-6.008, 0.08, -8.476], [-3.958, 3.996, -7.091], [-8.061, 3.996, -7.091], [-3.957, 0.012, -7.09], [-8.061, 0.012, -7.091], [-0.0, 0.031, -7.048], [-0.0, 3.975, -7.048], [-8.016, 6.011, -5.689], [-8.02, 2.004, -5.665], [-4.005, 6.011, -5.688], [-4.001, 2.004, -5.665], [-12.022, 6.011, -5.672], [-12.022, 2.003, -5.623], [-6.011, 2.004, -4.25], [-6.011, 6.011, -4.25], [-2.004, 2.004, -4.25], [-2.004, 6.011, -4.25], [-10.018, 2.004, -4.25], [-10.018, 6.011, -4.25], [-6.011, 4.007, -2.834], [-6.011, 8.014, -2.834], [-2.004, 4.007, -2.834], [-2.004, 8.014, -2.834], [-10.018, 4.007, -2.834], [-10.018, 8.014, -2.834], [-4.007, 8.014, -1.417], [-4.007, 4.007, -1.417], [0.0, 8.014, -1.417], [0.0, 4.007, -1.417], [-8.014, 8.014, -1.417], [-8.014, 4.007, -1.417], [-4.007, 2.004, 0.0], [-4.007, 6.011, 0.0], [0.0, 2.004, 0.0], [-12.022, 6.011, 0.0], [-8.014, 2.004, 0.0], [-8.014, 6.011, 0.0], [-2.004, 6.011, 1.417], [-2.004, 2.004, 1.417], [-10.018, 6.011, 1.417], [-10.018, 2.004, 1.417], [-6.011, 6.011, 1.417], [-6.011, 2.004, 1.417], [-2.004, 8.014, 2.834], [-2.004, 4.007, 2.834], [-10.018, 8.014, 2.834], [-10.018, 4.007, 2.834], [-6.011, 8.014, 2.834], [-6.011, 4.007, 2.834], [0.0, 4.007, 4.25], [0.0, 8.014, 4.25], [-8.014, 4.007, 4.25], [-8.014, 8.014, 4.25], [-4.007, 4.007, 4.25], [-4.007, 8.014, 4.25], [0.006, 6.013, 5.657], [0.006, 2.002, 5.657], [-8.016, 6.012, 5.656], [-8.016, 2.002, 5.656], [-4.023, 6.013, 5.656], [-4.023, 2.001, 5.656], [-2.01, 2.007, 7.05], [-2.01, 6.008, 7.05], [-6.023, 6.024, 7.085], [-6.023, 1.991, 7.084], [-10.012, 1.996, 7.078], [-10.012, 6.019, 7.078], [-2.015, 4.008, 8.451], [-2.016, 0.0, 8.441], [-6.013, 4.008, 8.47], [-10.025, 4.008, 8.473], [-9.988, 0.001, 8.504], [-6.044, 0.0, 8.517], [-4.009, 4.008, 9.885], [-4.0, 0.0, 9.882], [-12.042, 4.008, 9.869], [-0.014, 0.001, 9.844], [-8.014, 4.008, 9.868], [-8.022, 0.001, 10.002], [-3.977, 6.011, 11.278], [-3.976, 2.004, 11.278], [-0.05, 6.024, 11.258], [-0.05, 1.992, 11.258], [-8.027, 2.078, 11.371], [-8.028, 5.938, 11.371], [-5.925, 6.12, 13.371], [-5.925, 1.897, 13.371], [-1.995, 6.001, 13.406], [-1.995, 2.017, 13.407], [-10.158, 1.955, 13.347], [-10.159, 6.063, 13.347], [-8.206, 0.002, 14.147], [-3.899, 0.001, 14.397], [0.109, 0.001, 14.635], [-0.03, 4.009, 14.424], [-4.034, 4.008, 14.435], [-6.266, 4.009, 15.384], [-5.849, 0.002, 15.694], [-9.856, 4.009, 15.469], [-2.044, 4.009, 15.682], [-1.964, 0.002, 15.682], [-10.209, 0.002, 16.48], [-0.03, 2.092, 16.8], [-0.03, 5.926, 16.801], [-8.0, 1.952, 16.723], [-8.0, 6.066, 16.723], [-3.966, 1.993, 16.805], [-3.966, 6.024, 16.805], [-5.988, 4.008, 17.809], [-5.987, 0.001, 17.98], [-10.082, 4.009, 17.918], [-11.644, 0.002, 18.86], [-1.84, 4.008, 18.072], [-1.894, 0.001, 18.006], [-3.971, 4.009, 19.05], [-3.94, 0.002, 19.132], [-8.001, 4.01, 18.998], [-8.141, 0.002, 18.966], [-5.962, 2.03, 20.166], [-5.961, 5.988, 20.166], [-1.955, 1.983, 20.25], [-1.955, 6.035, 20.25], [-9.939, 2.01, 20.201], [-9.939, 6.009, 20.201], [0.063, 4.009, 21.211], [0.065, 0.002, 21.354], [-3.966, 4.009, 21.384], [-4.119, 0.002, 21.463], [-7.897, 4.009, 21.339], [-7.792, 0.002, 21.363], [-9.936, 4.009, 22.472], [-9.893, 0.002, 22.492], [-1.919, 4.009, 22.508], [-1.972, 0.002, 22.546], [0.084, 2.029, 23.675], [0.085, 5.99, 23.675], [-7.947, 2.019, 23.618], [-7.948, 5.999, 23.618], [-3.914, 2.034, 23.652], [-3.914, 5.985, 23.652]]}}, {"contact_face": "(11-20)", "contact_strains_percent": [3.6, -4.2], "area_angstrom2": 96.3, "formula": "Gd24Se54Si32Zn48", "electron_barrier_eV": 0.63, "hole_barrier_eV": 1.66, "interface_energy_J_per_m2": -0.81, "rough_electron_barriers_at_the_semiconductors_upper_and_lower_faces_from_the_field_in_its_middle_eV": [1.04, 0.22], "k_mesh": [4, 2, 1], "largest_force_eV_per_angstrom": 0.081, "relaxation_settled": true, "thickest_mixed_layer_angstrom": 0.0, "contact_atoms": 56, "contact_atoms_over_3.6_angstrom_from_the_semiconductors": 44, "structure_from_the_learned_potential": {"lattice_angstrom": [[8.015, 0.0, 0.0], [0.0, 12.022, 0.0], [-2.009, 4.023, 36.901]], "species": ["Si", "Si", "Si", "Si", "Si", "Si", "Si", "Si", "Si", "Si", "Gd", "Gd", "Gd", "Gd", "Gd", "Gd", "Se", "Se", "Se", "Se", "Se", "Se", "Zn", "Zn", "Zn", "Zn", "Zn", "Zn", "Se", "Se", "Se", "Se", "Se", "Se", "Zn", "Zn", "Zn", "Zn", "Zn", "Zn", "Se", "Se", "Se", "Se", "Se", "Se", "Zn", "Zn", "Zn", "Zn", "Zn", "Zn", "Se", "Se", "Se", "Se", "Se", "Se", "Zn", "Zn", "Zn", "Zn", "Zn", "Zn", "Se", "Se", "Se", "Se", "Se", "Se", "Zn", "Zn", "Zn", "Zn", "Zn", "Zn", "Se", "Se", "Se", "Se", "Se", "Se", "Zn", "Zn", "Zn", "Zn", "Zn", "Zn", "Se", "Se", "Se", "Se", "Se", "Se", "Zn", "Zn", "Zn", "Zn", "Zn", "Zn", "Se", "Se", "Se", "Se", "Se", "Se", "Zn", "Zn", "Zn", "Zn", "Zn", "Zn", "Se", "Se", "Se", "Se", "Se", "Se", "Gd", "Gd", "Gd", "Gd", "Gd", "Gd", "Si", "Si", "Si", "Si", "Si", "Si", "Si", "Si", "Si", "Si", "Si", "Si", "Gd", "Gd", "Gd", "Gd", "Gd", "Gd", "Si", "Si", "Si", "Si", "Si", "Si", "Si", "Si", "Si", "Si", "Gd", "Gd", "Gd", "Gd", "Gd", "Gd"], "cartesian_positions_angstrom": [[1.999, 12.016, -15.841], [6.006, 12.016, -15.842], [2.0, 4.099, -15.526], [6.008, 7.916, -15.527], [6.008, 4.099, -15.526], [2.001, 7.915, -15.527], [6.007, 10.045, -14.41], [2.0, 10.045, -14.409], [2.001, 1.968, -14.411], [6.009, 1.968, -14.411], [8.012, 12.019, -13.435], [4.005, 12.019, -13.435], [4.004, 8.075, -13.384], [8.011, 8.076, -13.384], [8.012, 3.946, -13.382], [4.005, 3.946, -13.382], [6.009, 6.009, -12.276], [2.001, 6.01, -12.276], [4.009, 2.021, -11.32], [8.014, 10.004, -11.319], [4.007, 10.004, -11.319], [8.016, 2.021, -11.32], [6.01, 10.059, -9.941], [2.003, 10.058, -9.941], [2.005, 1.969, -9.94], [6.012, 1.969, -9.94], [6.015, 6.012, -9.867], [2.009, 6.013, -9.867], [6.013, 8.01, -8.543], [6.013, 4.015, -8.542], [2.006, 4.016, -8.542], [2.006, 8.01, -8.542], [2.004, 12.024, -8.49], [6.012, 12.024, -8.49], [4.008, 0.002, -7.082], [8.016, 0.002, -7.082], [4.01, 4.023, -7.077], [8.017, 4.023, -7.077], [8.017, 8.001, -7.078], [4.009, 8.001, -7.078], [4.007, 2.015, -5.689], [4.007, 6.012, -5.676], [4.007, 10.009, -5.689], [0.0, 2.015, -5.689], [0.0, 6.012, -5.676], [0.0, 10.009, -5.689], [6.011, 10.018, -4.25], [6.011, 2.004, -4.25], [6.011, 6.011, -4.25], [2.004, 10.018, -4.25], [2.004, 2.004, -4.25], [2.004, 6.011, -4.25], [6.011, 12.022, -2.834], [6.011, 4.007, -2.834], [6.011, 8.014, -2.834], [2.004, 12.022, -2.834], [2.004, 4.007, -2.834], [2.004, 8.014, -2.834], [0.0, 8.014, -1.417], [0.0, 0.0, -1.417], [0.0, 4.007, -1.417], [4.007, 8.014, -1.417], [4.007, 0.0, -1.417], [4.007, 4.007, -1.417], [0.0, 10.018, 0.0], [0.0, 2.004, 0.0], [0.0, 6.011, 0.0], [4.007, 10.018, 0.0], [4.007, 2.004, 0.0], [4.007, 6.011, 0.0], [2.004, 6.011, 1.417], [2.004, 10.018, 1.417], [2.004, 2.004, 1.417], [6.011, 6.011, 1.417], [6.011, 10.018, 1.417], [6.011, 2.004, 1.417], [2.004, 8.014, 2.834], [2.004, 12.022, 2.834], [2.004, 4.007, 2.834], [6.011, 8.014, 2.834], [6.011, 12.022, 2.834], [6.011, 4.007, 2.834], [4.007, 4.007, 4.25], [4.007, 8.014, 4.25], [4.007, 0.0, 4.25], [0.0, 4.007, 4.25], [0.0, 8.014, 4.25], [0.0, 0.0, 4.25], [4.005, 6.01, 5.669], [4.005, 10.018, 5.669], [4.005, 2.003, 5.669], [-0.002, 6.01, 5.669], [-0.002, 10.018, 5.669], [-0.002, 2.003, 5.669], [6.009, 2.004, 7.085], [2.002, 2.004, 7.085], [6.009, 6.008, 7.085], [2.002, 6.009, 7.085], [2.002, 10.017, 7.085], [6.009, 10.017, 7.085], [6.008, -0.0, 8.502], [2.001, -0.0, 8.502], [2.001, 8.012, 8.503], [6.008, 8.012, 8.503], [2.001, 4.006, 8.506], [6.008, 4.006, 8.506], [4.005, 0.003, 9.915], [-0.002, 0.003, 9.915], [-0.002, 8.007, 9.916], [4.005, 8.007, 9.916], [4.005, 4.004, 9.919], [-0.002, 4.005, 9.919], [3.999, 10.017, 11.329], [8.006, 10.017, 11.329], [4.0, 6.007, 11.343], [4.0, 2.002, 11.342], [8.007, 6.007, 11.343], [8.007, 2.002, 11.342], [6.004, 10.024, 13.363], [1.996, 10.024, 13.363], [1.997, 6.017, 13.38], [6.004, 6.017, 13.38], [6.004, 2.012, 13.38], [1.997, 2.012, 13.38], [4.0, 0.016, 14.364], [8.007, 8.006, 14.365], [8.008, 0.016, 14.364], [4.0, 8.006, 14.365], [4.0, 4.011, 14.372], [8.007, 4.011, 14.372], [3.997, 10.022, 15.614], [8.004, 10.022, 15.615], [3.998, 6.018, 15.694], [8.005, 6.018, 15.694], [4.0, 2.003, 15.693], [8.007, 2.003, 15.693], [1.995, 4.013, 16.707], [6.002, 4.013, 16.707], [1.995, 7.992, 16.779], [6.002, 7.992, 16.779], [1.996, 0.03, 16.779], [6.003, 0.03, 16.779], [4.0, 10.022, 17.944], [8.007, 10.022, 17.944], [3.997, 2.346, 18.072], [8.004, 2.347, 18.072], [3.999, 5.672, 18.075], [8.006, 5.671, 18.076], [3.999, 12.129, 18.998], [8.006, 12.129, 18.998], [3.998, 7.916, 19.0], [8.006, 7.916, 19.0], [1.995, 10.033, 20.139], [6.002, 10.033, 20.139], [1.994, 1.994, 20.206], [6.002, 1.994, 20.206], [1.995, 6.039, 20.208], [6.003, 6.039, 20.208]]}, "structure_relaxed_in_r2scan": {"lattice_angstrom": [[8.015, 0.0, 0.0], [0.0, 12.022, 0.0], [-2.009, 4.016, 37.031]], "species": ["Si", "Si", "Si", "Si", "Si", "Si", "Si", "Si", "Si", "Si", "Gd", "Gd", "Gd", "Gd", "Gd", "Gd", "Se", "Se", "Se", "Se", "Se", "Se", "Zn", "Zn", "Zn", "Zn", "Zn", "Zn", "Se", "Se", "Se", "Se", "Se", "Se", "Zn", "Zn", "Zn", "Zn", "Zn", "Zn", "Se", "Se", "Se", "Se", "Se", "Se", "Zn", "Zn", "Zn", "Zn", "Zn", "Zn", "Se", "Se", "Se", "Se", "Se", "Se", "Zn", "Zn", "Zn", "Zn", "Zn", "Zn", "Se", "Se", "Se", "Se", "Se", "Se", "Zn", "Zn", "Zn", "Zn", "Zn", "Zn", "Se", "Se", "Se", "Se", "Se", "Se", "Zn", "Zn", "Zn", "Zn", "Zn", "Zn", "Se", "Se", "Se", "Se", "Se", "Se", "Zn", "Zn", "Zn", "Zn", "Zn", "Zn", "Se", "Se", "Se", "Se", "Se", "Se", "Zn", "Zn", "Zn", "Zn", "Zn", "Zn", "Se", "Se", "Se", "Se", "Se", "Se", "Gd", "Gd", "Gd", "Gd", "Gd", "Gd", "Si", "Si", "Si", "Si", "Si", "Si", "Si", "Si", "Si", "Si", "Si", "Si", "Gd", "Gd", "Gd", "Gd", "Gd", "Gd", "Si", "Si", "Si", "Si", "Si", "Si", "Si", "Si", "Si", "Si", "Gd", "Gd", "Gd", "Gd", "Gd", "Gd"], "cartesian_positions_angstrom": [[2.002, 12.018, -15.87], [6.009, 12.018, -15.87], [2.002, 4.042, -15.599], [6.009, 7.969, -15.598], [6.009, 4.042, -15.599], [2.002, 7.969, -15.598], [6.009, 10.089, -14.453], [2.002, 10.089, -14.453], [2.001, 1.923, -14.452], [6.009, 1.923, -14.452], [8.012, 12.018, -13.454], [4.005, 12.018, -13.454], [4.005, 8.109, -13.4], [8.013, 8.109, -13.4], [8.012, 3.906, -13.401], [4.005, 3.906, -13.401], [6.01, 6.007, -12.284], [2.003, 6.007, -12.284], [4.007, 2.007, -11.267], [8.014, 10.007, -11.266], [4.006, 10.007, -11.266], [8.014, 2.007, -11.267], [6.01, 10.055, -9.923], [2.003, 10.055, -9.923], [2.003, 1.963, -9.924], [6.011, 1.963, -9.924], [6.011, 6.009, -9.891], [2.004, 6.009, -9.891], [6.011, 7.993, -8.525], [6.012, 4.025, -8.525], [2.004, 4.025, -8.525], [2.004, 7.993, -8.525], [2.004, 12.02, -8.459], [6.011, 12.02, -8.459], [4.007, -0.001, -7.076], [8.015, -0.001, -7.076], [4.008, 4.026, -7.077], [8.015, 4.026, -7.078], [8.015, 7.994, -7.078], [4.008, 7.994, -7.078], [4.007, 2.018, -5.677], [4.007, 6.01, -5.662], [4.007, 10.003, -5.677], [0.0, 2.018, -5.677], [0.0, 6.01, -5.662], [0.0, 10.003, -5.677], [6.011, 10.018, -4.25], [6.011, 2.004, -4.25], [6.011, 6.011, -4.25], [2.004, 10.018, -4.25], [2.004, 2.004, -4.25], [2.004, 6.011, -4.25], [6.011, 12.022, -2.834], [6.011, 4.007, -2.834], [6.011, 8.014, -2.834], [2.004, 12.022, -2.834], [2.004, 4.007, -2.834], [2.004, 8.014, -2.834], [0.0, 8.014, -1.417], [0.0, 0.0, -1.417], [0.0, 4.007, -1.417], [4.007, 8.014, -1.417], [4.007, 0.0, -1.417], [4.007, 4.007, -1.417], [0.0, 10.018, 0.0], [0.0, 2.004, 0.0], [0.0, 6.011, 0.0], [4.007, 10.018, 0.0], [4.007, 2.004, 0.0], [4.007, 6.011, 0.0], [2.004, 6.011, 1.417], [2.004, 10.018, 1.417], [2.004, 2.004, 1.417], [6.011, 6.011, 1.417], [6.011, 10.018, 1.417], [6.011, 2.004, 1.417], [2.004, 8.014, 2.834], [2.004, 12.022, 2.834], [2.004, 4.007, 2.834], [6.011, 8.014, 2.834], [6.011, 12.022, 2.834], [6.011, 4.007, 2.834], [4.007, 4.007, 4.25], [4.007, 8.014, 4.25], [4.007, 0.0, 4.25], [0.0, 4.007, 4.25], [0.0, 8.014, 4.25], [0.0, 0.0, 4.25], [4.006, 6.011, 5.647], [4.006, 10.018, 5.647], [4.006, 2.003, 5.647], [-0.002, 6.011, 5.647], [-0.002, 10.018, 5.647], [-0.002, 2.003, 5.647], [6.009, 2.004, 7.07], [2.002, 2.004, 7.07], [6.009, 6.011, 7.07], [2.002, 6.011, 7.07], [2.002, 10.018, 7.07], [6.009, 10.018, 7.07], [6.008, -0.0, 8.463], [2.001, -0.001, 8.463], [2.001, 8.015, 8.463], [6.008, 8.015, 8.463], [2.001, 4.007, 8.463], [6.008, 4.007, 8.463], [4.005, 0.005, 9.882], [-0.003, 0.005, 9.882], [-0.003, 8.01, 9.882], [4.005, 8.01, 9.882], [4.005, 4.007, 9.883], [-0.003, 4.007, 9.883], [4.002, 10.018, 11.277], [8.009, 10.018, 11.277], [4.002, 6.011, 11.279], [4.002, 2.004, 11.279], [8.009, 6.011, 11.279], [8.009, 2.004, 11.279], [6.005, 10.022, 13.371], [1.997, 10.022, 13.371], [1.997, 6.0, 13.387], [6.004, 6.0, 13.387], [6.004, 2.022, 13.388], [1.997, 2.022, 13.388], [4.0, 0.02, 14.393], [8.008, 8.003, 14.392], [8.008, 0.02, 14.393], [4.0, 8.003, 14.392], [4.001, 4.012, 14.453], [8.008, 4.012, 14.453], [4.001, 10.022, 15.675], [8.009, 10.022, 15.675], [4.0, 6.04, 15.735], [8.008, 6.04, 15.735], [4.0, 1.983, 15.734], [8.007, 1.983, 15.734], [1.996, 4.011, 16.794], [6.004, 4.011, 16.794], [1.997, 8.009, 16.848], [6.004, 8.009, 16.848], [1.996, 0.011, 16.848], [6.004, 0.011, 16.848], [4.0, 10.023, 18.0], [8.007, 10.023, 18.0], [4.0, 2.293, 18.098], [8.007, 2.293, 18.098], [4.0, 5.729, 18.098], [8.007, 5.729, 18.098], [3.999, 12.12, 19.061], [8.007, 12.12, 19.062], [4.0, 7.926, 19.061], [8.007, 7.926, 19.061], [1.996, 10.022, 20.191], [6.003, 10.022, 20.191], [1.996, 1.974, 20.262], [6.004, 1.974, 20.262], [1.996, 6.05, 20.262], [6.004, 6.05, 20.262]]}}, {"contact_face": "(11-21)", "contact_strains_percent": [5.8, -2.3], "area_angstrom2": 64.2, "formula": "Gd21Se37Si26Zn32", "electron_barrier_eV": 0.84, "hole_barrier_eV": 1.45, "interface_energy_J_per_m2": -0.69, "rough_electron_barriers_at_the_semiconductors_upper_and_lower_faces_from_the_field_in_its_middle_eV": [1.01, 0.68], "k_mesh": [4, 4, 1], "largest_force_eV_per_angstrom": 0.105, "relaxation_settled": true, "thickest_mixed_layer_angstrom": 2.0, "contact_atoms": 47, "contact_atoms_over_3.6_angstrom_from_the_semiconductors": 31, "structure_from_the_learned_potential": {"lattice_angstrom": [[8.015, 0.0, 0.0], [0.0, 8.015, 0.0], [0.497, 0.615, 40.911]], "species": ["Si", "Si", "Gd", "Gd", "Gd", "Si", "Si", "Si", "Se", "Si", "Gd", "Gd", "Gd", "Gd", "Se", "Se", "Se", "Se", "Zn", "Zn", "Zn", "Zn", "Se", "Se", "Se", "Se", "Zn", "Zn", "Zn", "Zn", "Se", "Se", "Se", "Se", "Zn", "Zn", "Zn", "Zn", "Se", "Se", "Se", "Se", "Zn", "Zn", "Zn", "Zn", "Se", "Se", "Se", "Se", "Zn", "Zn", "Zn", "Zn", "Se", "Se", "Se", "Se", "Zn", "Zn", "Zn", "Zn", "Se", "Se", "Se", "Se", "Zn", "Zn", "Zn", "Zn", "Se", "Se", "Se", "Se", "Zn", "Zn", "Zn", "Se", "Se", "Se", "Gd", "Se", "Gd", "Zn", "Si", "Gd", "Gd", "Gd", "Si", "Si", "Si", "Si", "Si", "Si", "Gd", "Gd", "Gd", "Si", "Si", "Si", "Si", "Si", "Gd", "Gd", "Gd", "Si", "Si", "Si", "Si", "Si", "Gd", "Gd", "Gd", "Si", "Si", "Si"], "cartesian_positions_angstrom": [[6.131, 6.784, -16.816], [3.666, 1.056, -16.668], [3.161, 5.966, -16.523], [5.693, 3.443, -16.408], [0.582, 0.711, -16.275], [0.045, 5.733, -15.82], [2.618, 2.977, -15.527], [5.714, 5.89, -14.655], [6.421, 1.622, -14.437], [1.616, 6.482, -14.187], [3.749, 0.428, -13.783], [0.157, 3.776, -13.615], [3.762, 4.446, -13.225], [7.439, 7.577, -12.838], [4.036, 2.203, -11.502], [0.128, 1.879, -11.382], [3.992, 6.468, -11.372], [7.938, 5.487, -11.186], [6.053, 2.036, -10.003], [2.1, 2.021, -9.922], [2.016, 6.039, -9.906], [5.911, 5.97, -9.84], [6.026, 0.031, -8.552], [2.041, 4.017, -8.513], [2.009, 0.024, -8.513], [5.96, 3.958, -8.49], [8.018, 4.022, -7.106], [4.025, -0.014, -7.096], [8.014, 0.027, -7.084], [3.991, 3.975, -7.033], [4.012, 6.005, -5.678], [4.005, 1.97, -5.662], [-0.002, 6.024, -5.696], [-0.001, 2.026, -5.682], [6.011, 2.004, -4.25], [6.011, 6.011, -4.25], [2.004, 2.004, -4.25], [2.004, 6.011, -4.25], [6.011, 4.007, -2.834], [6.011, 8.014, -2.834], [2.004, 4.007, -2.834], [2.004, 8.014, -2.834], [0.0, 8.014, -1.417], [0.0, 4.007, -1.417], [4.007, 8.014, -1.417], [4.007, 4.007, -1.417], [0.0, 2.004, 0.0], [0.0, 6.011, 0.0], [4.007, 2.004, 0.0], [4.007, 6.011, 0.0], [2.004, 6.011, 1.417], [2.004, 2.004, 1.417], [6.011, 6.011, 1.417], [6.011, 2.004, 1.417], [2.004, 8.014, 2.834], [2.004, 4.007, 2.834], [6.011, 8.014, 2.834], [6.011, 4.007, 2.834], [4.007, 4.007, 4.25], [4.007, 8.014, 4.25], [0.0, 4.007, 4.25], [0.0, 0.0, 4.25], [3.963, 6.012, 5.661], [4.002, 2.002, 5.676], [0.013, 5.995, 5.666], [0.013, 2.023, 5.702], [5.997, 5.86, 6.994], [5.996, 2.173, 7.078], [2.026, 2.094, 7.138], [1.971, 5.918, 7.139], [6.098, 7.984, 8.257], [2.269, 4.017, 8.6], [1.82, 0.015, 8.589], [5.848, 4.068, 8.646], [4.009, 7.631, 9.224], [0.085, 3.824, 9.356], [6.794, 7.809, 10.537], [7.728, 2.021, 11.037], [0.106, 5.916, 11.366], [4.441, 6.719, 11.508], [1.895, 0.211, 11.636], [3.903, 2.219, 12.006], [5.915, 4.132, 11.999], [3.054, 5.908, 13.693], [0.304, 0.795, 13.964], [5.3, 0.37, 14.02], [2.549, 2.958, 14.329], [0.086, 5.902, 14.332], [7.374, 2.894, 14.448], [5.197, 5.335, 14.671], [2.346, 8.01, 14.72], [0.556, 3.685, 16.375], [3.746, 0.938, 16.498], [5.861, 6.776, 16.5], [2.969, 5.948, 16.74], [5.593, 3.42, 16.871], [0.37, 0.672, 16.895], [7.878, 5.725, 17.307], [2.606, 2.904, 17.291], [6.106, 1.164, 18.754], [1.276, 6.505, 19.13], [3.439, 4.326, 19.15], [0.486, 3.542, 19.361], [5.917, 6.231, 19.435], [3.157, 0.979, 19.452], [5.449, 3.206, 19.86], [0.128, 0.5, 19.876], [3.587, 6.638, 21.207], [6.857, 4.02, 21.69], [0.964, 1.86, 21.738], [5.997, 1.101, 21.894], [3.426, 3.719, 22.085], [0.701, 6.504, 22.053], [2.966, 0.674, 22.403], [5.664, 6.024, 22.339], [1.186, 4.28, 24.025]]}, "structure_relaxed_in_r2scan": {"lattice_angstrom": [[8.015, 0.0, 0.0], [0.0, 8.015, 0.0], [0.503, 0.664, 41.03]], "species": ["Si", "Si", "Gd", "Gd", "Gd", "Si", "Si", "Si", "Se", "Si", "Gd", "Gd", "Gd", "Gd", "Se", "Se", "Se", "Se", "Zn", "Zn", "Zn", "Zn", "Se", "Se", "Se", "Se", "Zn", "Zn", "Zn", "Zn", "Se", "Se", "Se", "Se", "Zn", "Zn", "Zn", "Zn", "Se", "Se", "Se", "Se", "Zn", "Zn", "Zn", "Zn", "Se", "Se", "Se", "Se", "Zn", "Zn", "Zn", "Zn", "Se", "Se", "Se", "Se", "Zn", "Zn", "Zn", "Zn", "Se", "Se", "Se", "Se", "Zn", "Zn", "Zn", "Zn", "Se", "Se", "Se", "Se", "Zn", "Zn", "Zn", "Se", "Se", "Se", "Gd", "Se", "Gd", "Zn", "Si", "Gd", "Gd", "Gd", "Si", "Si", "Si", "Si", "Si", "Si", "Gd", "Gd", "Gd", "Si", "Si", "Si", "Si", "Si", "Gd", "Gd", "Gd", "Si", "Si", "Si", "Si", "Si", "Gd", "Gd", "Gd", "Si", "Si", "Si"], "cartesian_positions_angstrom": [[6.126, 6.676, -16.889], [3.606, 1.042, -16.721], [3.157, 5.954, -16.569], [5.697, 3.411, -16.472], [0.603, 0.731, -16.341], [0.028, 5.73, -15.822], [2.628, 2.95, -15.486], [5.713, 5.84, -14.689], [6.441, 1.601, -14.476], [1.586, 6.528, -14.216], [3.759, 0.434, -13.828], [0.123, 3.813, -13.58], [3.756, 4.461, -13.239], [7.404, 7.55, -12.827], [4.035, 2.22, -11.468], [0.104, 1.872, -11.337], [4.017, 6.504, -11.333], [7.974, 5.471, -11.12], [6.045, 2.04, -9.999], [2.099, 2.024, -9.929], [2.046, 6.05, -9.903], [5.921, 5.975, -9.837], [6.028, 0.035, -8.52], [2.049, 4.019, -8.492], [2.012, 0.032, -8.489], [5.963, 3.964, -8.464], [8.023, 4.026, -7.114], [4.027, -0.013, -7.097], [8.016, 0.034, -7.08], [3.993, 3.973, -7.026], [4.012, 6.008, -5.664], [4.006, 1.968, -5.646], [-0.0, 6.025, -5.683], [0.001, 2.033, -5.668], [6.011, 2.004, -4.25], [6.011, 6.011, -4.25], [2.004, 2.004, -4.25], [2.004, 6.011, -4.25], [6.011, 4.007, -2.834], [6.011, 8.014, -2.834], [2.004, 4.007, -2.834], [2.004, 8.014, -2.834], [0.0, 8.014, -1.417], [0.0, 4.007, -1.417], [4.007, 8.014, -1.417], [4.007, 4.007, -1.417], [0.0, 2.004, 0.0], [0.0, 6.011, 0.0], [4.007, 2.004, 0.0], [4.007, 6.011, 0.0], [2.004, 6.011, 1.417], [2.004, 2.004, 1.417], [6.011, 6.011, 1.417], [6.011, 2.004, 1.417], [2.004, 8.014, 2.834], [2.004, 4.007, 2.834], [6.011, 8.014, 2.834], [6.011, 4.007, 2.834], [4.007, 4.007, 4.25], [4.007, 8.014, 4.25], [0.0, 4.007, 4.25], [0.0, 0.0, 4.25], [3.971, 6.009, 5.648], [4.009, 2.004, 5.656], [0.02, 5.996, 5.647], [0.019, 2.019, 5.678], [6.01, 5.86, 6.997], [6.005, 2.177, 7.072], [2.034, 2.085, 7.131], [1.975, 5.919, 7.138], [6.112, 7.993, 8.244], [2.256, 4.008, 8.574], [1.839, 0.011, 8.55], [5.852, 4.06, 8.607], [4.026, 7.622, 9.22], [0.081, 3.842, 9.4], [6.832, 7.776, 10.535], [7.727, 2.001, 11.067], [0.133, 5.863, 11.323], [4.485, 6.707, 11.486], [1.906, 0.183, 11.65], [3.901, 2.217, 11.942], [5.901, 4.104, 12.048], [3.048, 5.909, 13.659], [0.284, 0.793, 13.931], [5.282, 0.388, 13.988], [2.485, 2.93, 14.303], [0.062, 5.916, 14.339], [7.405, 2.887, 14.493], [5.171, 5.389, 14.683], [2.32, 8.0, 14.663], [0.571, 3.725, 16.386], [3.651, 0.973, 16.427], [5.875, 6.794, 16.5], [2.931, 5.925, 16.736], [5.603, 3.444, 16.875], [0.407, 0.687, 16.902], [7.865, 5.74, 17.31], [2.616, 2.938, 17.28], [6.118, 1.168, 18.759], [1.23, 6.508, 19.141], [3.424, 4.282, 19.147], [0.463, 3.52, 19.361], [5.947, 6.236, 19.478], [3.162, 1.012, 19.489], [5.426, 3.182, 19.873], [0.12, 0.499, 19.878], [3.62, 6.672, 21.248], [6.73, 4.035, 21.692], [0.986, 1.768, 21.734], [5.978, 1.062, 21.924], [3.447, 3.723, 22.131], [0.696, 6.558, 22.116], [2.964, 0.659, 22.471], [5.636, 6.02, 22.402], [1.263, 4.354, 24.172]]}}], "notes_on_the_results": {"notes": ["in cells 1, 2 and 3 the two interfaces together are rich in the semiconductor's anions, as the search could choose among a face's endings and add atoms; a real contact with fewer to draw on could have another barrier", "in 2 of its 3 cells the two crystals have mixed, so the interface isn't abrupt: the barrier there is that of the mixed layer found, and not of the contact's own crystal and face, and the interface energy includes the heat of that reaction, as far as this thin cell and short search let it go", "the search could add or remove atoms at the chemical potentials given, as if from a reservoir, and the interface energy includes what that gained; had the two crystals been their only source, with pure elements left over, the same cells would give 0.21 J/m², or less if those elements reacted in turn", "the calculated gap is 0.2 to 0.4 eV narrower than the measured one"]}, "run_times": ["structure search with the learned potential PET-MAD, 3 runs (116 to 175 atoms): 615 to 889 s each on 16 vCPUs (AMD EPYC).", "r²SCAN relaxation in our DFT code, 3 runs (116 to 175 atoms): 339 to 2,115 s each on 16 vCPUs (AMD EPYC, Intel Xeon).", "r²SCAN single point in our DFT code (175 atoms): 420 s on 60 vCPUs (Intel Xeon).", "r²SCAN single point in our DFT code, 2 runs (116 to 158 atoms): 644 to 1,540 s each on 16 vCPUs (AMD EPYC, Intel Xeon)."]}